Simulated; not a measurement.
{"material": "amorphous SiO₂/largely crystalline HfO₂ with an oxide layer of 50% Ba and 50% P", "family": "dipole layers between amorphous silica and largely crystalline hafnia", "design": {"dopant": "P", "codopant": "Ba", "share": 50}, "added_cations_1e14_per_cm2": {"Ba": 3.63, "P": 3.63}, "method": "Learned potentials made this structure. NEP89 quenched the two films, and PET-MAD relaxed them, and then, with every mass set to 25 u, melted the middle of the stack at 5000 K, held it at 3200 K for 4.5 ps, cooled it to 1400 K in 9 ps and then to 100 K, and relaxed it. r²SCAN at 500 eV (PAW, Γ point, dipole correction) then relaxed it for up to 12 steps, towards 0.12 eV/Å. Atoms tagged 0 stayed where the potentials put them, and those tagged 2 moved as one body. The undoped stacks' and crystalline oxides' values were calculated beforehand in the DFT code, with the same PAW files. A threshold shift is the vacuum step of a blank, which is the same stack with a layer of HfO₂, less this stack's. In trials with P alone, no chain of bonds joined the silica to the hafnia in 3 of 16 cells. The shift of such a cell is that of two separate faces with the oxide between them, and not of a bonded gate stack.", "check_against_measurements": "This method missed its check: for six elements, differences between mean shifts were 0.32 V off, where 0.25 was allowed and predicting no change gives 0.44. That supports a large change's direction, and not its size. The other quantities are unchecked. No measured shift was compared for Ba. No measured shift was compared for P.", "limits": "There is no silicon channel, gate metal or fixed charge, and the layer was put at the interface by hand. The potentials have no explicit long-range electrostatics. PET-MAD's energies favour large dipoles more than r²SCAN's do, so it probably exaggerates differences between layers. The slab's free faces can set its gap. The melt's height is fixed by an assumed volume for each oxide, which the added thickness mostly repeats.", "note": "This is one small glass. Its step scatters from glass to glass by 0.6 to 1.2 V, depending on the layer, so only the mean of many is a prediction. A state's shares are as the DFT code divides it among the atoms, and another division would give other shares.", "zero_of_the_shifts": "The blank only adds HfO₂ to HfO₂, which should shift nothing, yet its vacuum step lies 0.26 ± 0.05 V from that of the stack with no layer, for an unknown cause. So the zero of these shifts is unsure by about that much, and those from the blank were mostly more negative than the measured ones.", "threshold_shift_of_all_cells_V": {"mean": -0.84, "standard_error": 0.082, "cells": 128, "mean_from_the_stack_with_no_layer": -0.575}, "r2SCAN": {"vacuum_step_hafnia_less_silica_eV": 0.833, "slab_gap_eV": 3.361, "highest_filled_state_shares": {"O": 0.95, "Si": 0.0, "Hf": 0.05, "P": 0.0, "Ba": 0.0}, "lowest_empty_state_shares": {"O": 0.72, "Si": 0.24, "Hf": 0.0, "P": 0.0, "Ba": 0.03}, "threshold_shift_V": -2.494, "largest_force_left_eV_per_angstrom": 0.174, "dopants": {"Ba": {"effective_coordination_number": 5.59, "oxygen_bond_angstrom": 2.721, "share_of_its_oxygens_on_Si": 0.5, "share_of_its_oxygens_on_Hf": 0.45}, "P": {"effective_coordination_number": 3.96, "oxygen_bond_angstrom": 1.542, "share_of_its_oxygens_on_Si": 0.0, "share_of_its_oxygens_on_Hf": 0.75}}, "Si_O_Si_bridges": 46, "oxygens_on_one_Si": 4, "O_O_bonds": 0}, "structure_from_the_learned_potentials": {"cell_angstrom": [10.5, 10.5, 30.0], "elements": "O O O O O O Si O O O O Si O Si O O O O O O Si Si O O O Si O O Si Si O O Si O O O Si Si O O O Si O Si O Si O O O O O Si Si Si O O Si Si O Si O Si O Si O O O Si O O O Si O Hf Hf O O Hf O Hf Hf O O Hf O O Hf O O O O O Hf Hf Hf O O O O O O Hf O Hf O O O Hf O Hf O Hf Hf Hf O O Hf O O O O O O Hf O O O O O O O O Hf O O O Hf Hf O O Hf Hf O O O O O O O P O P O Ba O P O Ba Ba O Ba O P O O O", "tags": "0111001010010010101010111001010000101100101101000110011100100100110111011222112211222222211111112221222212221112211111212111122211211221212221111111111111111111111111", "positions_angstrom": [[5.513, 0.102, 5.62], [9.587, 0.63, 9.862], [9.148, 2.683, 14.538], [6.197, 7.084, 10.431], [1.048, 9.253, 6.384], [4.401, 6.578, 8.508], [4.292, 3.865, 9.741], [0.268, 1.223, 5.579], [6.024, 1.274, 12.543], [9.171, 1.807, 7.565], [7.974, 6.078, 5.451], [5.677, 2.827, 12.221], [6.774, 4.021, 6.429], [9.333, 6.546, 8.192], [8.207, 10.474, 12.035], [2.059, 8.61, 8.697], [9.975, 8.774, 10.975], [5.366, 3.629, 8.511], [9.352, 6.524, 9.814], [2.837, 3.448, 9.07], [5.108, 7.691, 9.421], [8.251, 4.642, 6.229], [3.924, 5.151, 10.733], [6.951, 3.917, 12.213], [5.012, 3.713, 13.478], [6.03, 10.327, 8.634], [4.247, 4.987, 6.466], [6.353, 0.124, 10.185], [10.263, 1.562, 8.717], [2.447, 8.433, 10.25], [8.074, 7.434, 7.638], [4.642, 2.486, 6.212], [9.298, 1.867, 5.945], [9.106, 3.44, 5.507], [0.154, 0.59, 12.262], [2.879, 0.58, 6.119], [6.61, 10.458, 11.777], [2.52, 5.673, 11.535], [4.71, 0.629, 8.093], [7.489, 8.835, 5.524], [2.63, 0.743, 13.36], [4.408, 0.924, 6.503], [10.32, 6.315, 12.282], [1.809, 0.544, 12.032], [7.22, 0.104, 7.58], [6.281, 4.855, 13.492], [5.75, 8.758, 8.397], [9.016, 5.047, 7.618], [2.831, 7.26, 6.563], [1.546, 4.341, 11.212], [2.041, 9.654, 11.213], [1.318, 0.357, 6.499], [1.547, 7.996, 7.29], [1.697, 3.102, 10.161], [2.051, 1.762, 10.962], [1.962, 6.95, 10.665], [7.268, 7.373, 6.204], [4.265, 6.544, 6.886], [6.025, 9.02, 12.338], [5.257, 3.793, 6.898], [1.049, 0.831, 8.036], [6.504, 7.466, 11.973], [5.643, 7.14, 6.244], [7.098, 10.354, 5.968], [4.854, 2.801, 10.849], [4.063, 8.457, 10.373], [0.276, 7.023, 7.572], [9.627, 10.317, 11.262], [5.839, 6.352, 12.961], [0.229, 2.93, 9.478], [8.124, 0.929, 5.307], [9.502, 7.243, 11.282], [2.014, 1.516, 20.415], [0.501, 1.701, 24.262], [0.502, 6.956, 24.261], [5.754, 2.854, 24.684], [6.113, 6.923, 19.793], [9.144, 3.046, 18.98], [9.255, 8.105, 24.685], [9.252, 9.541, 23.157], [0.511, 0.045, 20.552], [9.215, 9.832, 21.139], [2.246, 8.103, 24.687], [7.501, 6.957, 24.266], [7.501, 0.452, 22.676], [4.001, 0.452, 22.674], [2.252, 4.29, 23.164], [5.752, 8.105, 24.693], [9.252, 5.663, 24.634], [6.001, 4.385, 20.985], [7.554, 4.6, 18.782], [2.201, 4.387, 21.013], [1.708, 7.821, 17.775], [5.033, 6.409, 18.266], [7.52, 0.152, 20.275], [5.73, 10.02, 20.954], [7.505, 3.178, 22.869], [4.002, 5.703, 22.679], [0.505, 5.694, 22.681], [6.349, 6.523, 16.852], [0.503, 3.169, 22.872], [4.001, 6.954, 24.265], [5.749, 0.414, 24.631], [2.25, 9.539, 23.156], [4.261, 4.512, 18.584], [0.501, 8.418, 22.862], [2.254, 5.661, 24.635], [5.753, 4.294, 23.16], [1.522, 6.932, 16.071], [3.86, 0.318, 20.568], [7.17, 4.922, 14.774], [5.751, 9.542, 23.162], [9.255, 4.292, 23.163], [8.173, 5.924, 16.328], [1.456, 6.544, 19.233], [3.651, 7.668, 17.735], [5.888, 3.278, 19.26], [4.381, 2.208, 20.008], [2.25, 2.851, 24.692], [9.901, 1.334, 19.585], [4.002, 3.177, 22.875], [1.722, 9.942, 17.178], [2.296, 9.575, 21.026], [0.539, 5.409, 20.498], [0.599, 2.435, 16.044], [9.25, 0.411, 24.629], [4.003, 8.425, 22.876], [0.501, 0.444, 22.678], [7.074, 0.522, 15.884], [9.221, 4.426, 20.906], [7.5, 5.704, 22.681], [7.487, 2.2, 20.032], [0.568, 6.776, 14.266], [9.252, 2.853, 24.689], [5.75, 5.663, 24.634], [8.077, 8.955, 19.081], [7.502, 1.708, 24.258], [2.55, 3.158, 19.44], [7.501, 8.425, 22.875], [2.25, 0.409, 24.628], [4.001, 1.704, 24.26], [7.449, 5.709, 20.567], [9.271, 6.971, 20.188], [0.865, 8.654, 14.034], [0.108, 8.869, 19.067], [6.028, 2.492, 17.292], [0.4, 4.464, 14.556], [2.594, 1.858, 17.73], [8.447, 1.867, 17.439], [10.124, 3.441, 15.45], [3.693, 10.288, 18.625], [7.005, 1.271, 17.185], [8.085, 7.408, 12.062], [3.054, 2.749, 15.162], [6.636, 0.387, 18.401], [2.962, 0.376, 17.412], [3.773, 0.391, 16.127], [3.348, 8.891, 14.505], [9.606, 3.751, 12.278], [0.575, 3.86, 19.074], [9.708, 0.116, 15.395], [2.511, 6.051, 13.082], [9.269, 8.035, 19.027], [9.198, 6.874, 15.005], [9.294, 7.232, 17.709], [9.392, 4.244, 16.599]]}, "structure_after_r2SCAN": {"cell_angstrom": [10.5, 10.5, 30.0], "elements": "O O O O O O Si O O O O Si O Si O O O O O O Si Si O O O Si O O Si Si O O Si O O O Si Si O O O Si O Si O Si O O O O O Si Si Si O O Si Si O Si O Si O Si O O O Si O O O Si O Hf Hf O O Hf O Hf Hf O O Hf O O Hf O O O O O Hf Hf Hf O O O O O O Hf O Hf O O O Hf O Hf O Hf Hf Hf O O Hf O O O O O O Hf O O O O O O O O Hf O O O Hf Hf O O Hf Hf O O O O O O O P O P O Ba O P O Ba Ba O Ba O P O O O", "tags": "0111001010010010101010111001010000101100101101000110011100100100110111011222112211222222211111112221222212221112211111212111122211211221212221111111111111111111111111", "positions_angstrom": [[5.513, 0.102, 5.62], [9.624, 0.61, 9.858], [9.712, 2.203, 14.31], [6.293, 7.051, 10.376], [1.048, 9.253, 6.384], [4.401, 6.578, 8.508], [4.293, 3.798, 9.735], [0.268, 1.223, 5.579], [6.083, 1.212, 12.502], [9.171, 1.807, 7.565], [7.974, 6.078, 5.451], [5.682, 2.731, 12.089], [6.774, 4.021, 6.429], [9.333, 6.546, 8.192], [8.277, 10.396, 11.977], [2.059, 8.61, 8.697], [10.052, 8.712, 10.895], [5.366, 3.629, 8.511], [9.356, 6.484, 9.792], [2.837, 3.448, 9.07], [5.16, 7.658, 9.419], [8.251, 4.642, 6.229], [4.005, 5.094, 10.71], [6.889, 3.843, 11.815], [5.193, 3.626, 13.411], [6.03, 10.327, 8.634], [4.247, 4.987, 6.466], [6.39, 0.111, 10.169], [10.263, 1.562, 8.717], [2.489, 8.355, 10.224], [8.074, 7.434, 7.638], [4.642, 2.486, 6.212], [9.298, 1.867, 5.945], [9.106, 3.44, 5.507], [0.255, 0.442, 12.255], [2.879, 0.58, 6.119], [6.688, 10.397, 11.752], [2.58, 5.601, 11.468], [4.71, 0.629, 8.093], [7.489, 8.835, 5.524], [2.826, 0.621, 13.249], [4.408, 0.924, 6.503], [10.429, 6.223, 12.186], [1.899, 0.468, 11.997], [7.22, 0.104, 7.58], [6.461, 4.735, 13.221], [5.75, 8.758, 8.397], [9.016, 5.047, 7.618], [2.831, 7.26, 6.563], [1.608, 4.273, 11.218], [2.108, 9.562, 11.192], [1.318, 0.357, 6.499], [1.547, 7.996, 7.29], [1.706, 3.056, 10.155], [2.027, 1.675, 10.89], [2.017, 6.849, 10.551], [7.268, 7.373, 6.204], [4.265, 6.544, 6.886], [6.103, 8.949, 12.279], [5.257, 3.793, 6.898], [1.049, 0.831, 8.036], [6.622, 7.409, 11.923], [5.643, 7.14, 6.244], [7.098, 10.354, 5.968], [4.737, 2.642, 10.804], [4.107, 8.373, 10.396], [0.276, 7.023, 7.572], [9.708, 10.249, 11.234], [5.959, 6.27, 12.889], [0.239, 2.934, 9.45], [8.124, 0.929, 5.307], [9.595, 7.184, 11.253], [2.281, 0.605, 20.227], [0.766, 0.744, 24.059], [0.766, 5.999, 24.057], [6.018, 1.897, 24.481], [6.4, 5.999, 19.585], [9.415, 2.162, 18.919], [9.52, 7.148, 24.482], [9.517, 8.584, 22.953], [0.777, -0.852, 20.356], [9.482, 8.934, 20.942], [2.511, 7.146, 24.483], [7.766, 6.0, 24.062], [7.765, -0.505, 22.473], [4.265, -0.506, 22.471], [2.516, 3.333, 22.96], [6.016, 7.148, 24.49], [9.516, 4.706, 24.431], [6.235, 3.466, 20.793], [7.796, 3.644, 18.671], [2.476, 3.509, 20.824], [2.024, 7.055, 17.693], [5.32, 5.466, 18.077], [7.789, -0.774, 20.075], [5.995, 9.101, 20.723], [7.769, 2.221, 22.666], [4.266, 4.746, 22.475], [0.769, 4.737, 22.478], [6.574, 5.544, 16.586], [0.768, 2.212, 22.668], [4.265, 5.997, 24.062], [6.013, -0.543, 24.427], [2.515, 8.582, 22.952], [4.52, 3.57, 18.354], [0.766, 7.461, 22.659], [2.519, 4.704, 24.432], [6.018, 3.337, 22.956], [1.708, 6.419, 15.92], [4.126, -0.601, 20.383], [7.687, 4.636, 14.182], [6.016, 8.585, 22.958], [9.52, 3.335, 22.96], [8.483, 5.411, 16.045], [1.656, 5.652, 19.014], [3.944, 6.752, 17.678], [6.17, 2.345, 19.109], [4.65, 1.288, 19.844], [2.514, 1.894, 24.489], [10.158, 0.388, 19.314], [4.266, 2.22, 22.671], [1.971, 9.172, 17.146], [2.551, 8.641, 20.777], [0.809, 4.513, 20.31], [1.226, 2.355, 15.77], [9.515, -0.546, 24.426], [4.267, 7.468, 22.673], [0.765, -0.513, 22.474], [7.457, -0.133, 15.579], [9.493, 3.496, 20.718], [7.765, 4.747, 22.478], [7.752, 1.27, 19.901], [0.728, 6.539, 14.18], [9.516, 1.896, 24.486], [6.014, 4.706, 24.43], [8.3, 8.024, 18.937], [7.766, 0.751, 24.055], [2.83, 2.271, 19.288], [7.765, 7.468, 22.671], [2.515, -0.548, 24.424], [4.265, 0.747, 24.056], [7.706, 4.787, 20.386], [9.526, 6.084, 20.084], [1.092, 8.424, 13.957], [0.336, 7.972, 18.9], [6.233, 1.646, 17.045], [0.523, 4.303, 14.252], [2.873, 1.023, 17.562], [8.712, 1.259, 17.199], [10.571, 3.135, 15.185], [4.075, 9.458, 18.396], [7.331, 0.53, 16.921], [8.192, 7.375, 12.046], [3.829, 2.145, 15.374], [7.062, -0.425, 18.102], [3.248, -0.454, 17.256], [3.991, -0.427, 15.93], [3.57, 8.538, 13.968], [9.567, 3.637, 12.233], [0.844, 2.953, 18.918], [10.181, -0.263, 15.283], [2.661, 6.056, 12.98], [9.509, 7.129, 18.912], [9.381, 6.712, 14.931], [9.48, 6.293, 17.63], [9.674, 3.78, 16.296]]}, "run_times": ["melt and quench of 2 cells with the learned potential PET-MAD, 64 runs (166 atoms): 2,567 to 7,205 s each on 4 vCPUs (AMD EPYC, Intel Xeon).", "r²SCAN relaxation, 128 runs (166 atoms): 124 to 1,775 s each on 16 vCPUs (AMD EPYC, Intel Xeon).", "HSE06 single point, 4 runs (166 atoms): 391 to 830 s each on 16 vCPUs (AMD EPYC)."]}